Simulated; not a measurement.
{"formula": "SrAc2Se4", "space_group": "I-42d", "property": "Bader charges", "method": {"name": "r²SCAN+rVV10, with Bader's analysis of the density", "program": "our DFT code", "known_error": "In our tests on over 100 crystals, our DFT code's and VASP's mean charges of an element differed by 0.01 e in the median, and by about 0.3 e at most, in perchlorates, where our DFT code's match a calculation with all the electrons."}, "notes": ["A Bader charge is not an oxidation state: in a salt it's usually smaller, and in an alloy it also counts how the atoms share the space.", "Our own script averages the atoms' charges, and gives any maximum of the density on a bond between two like atoms of a non-metal or metalloid to those atoms.", "The values leave out spin–orbit coupling.", "The remaining notes are on the crystal's structure and ground state.", "The gap in r²SCAN+rVV10 is typically 20 to 30% too narrow, by our tests.", "With spin–orbit coupling a gap in r²SCAN+rVV10 is usually too narrow, so it needn't be nearer the real one than the gap without."], "values": {"mean_charges_e": {"Sr": 1.51, "Ac": 1.99, "Se": -1.37}, "mean_basin_volumes_Å3": {"Sr": 19.0, "Ac": 24.8, "Se": 33.7}}, "structure": {"cell": {"a": 9.33, "c": 9.34}, "sites": [["Sr", "4a", 0, 0, 0], ["Ac", "8d", 0.3705, 0.25, 0.125], ["Se", "16e", 0.0748, 0.1761, 0.3021]], "relaxed_in": "r²SCAN+rVV10", "starting_structure": "a calculated one from the Alexandria database"}, "ground_state": {"method": "r²SCAN+rVV10", "program": "our DFT code", "energy_above_hull_meV_per_atom": 0, "magnetic_order": "none"}, "run_times": {"this_property": ["Our DFT code, r²SCAN+rVV10 single point with Bader charges (14 atoms, 5×5×5 k-mesh): 59 s on 4 vCPUs (Intel Xeon)."]}}